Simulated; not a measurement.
{"formula": "Rb2CeSm2Se6", "space_group": "C2/m", "property": "refractive index and optical absorption", "method": {"name": "r²SCAN+rVV10 by independent particles, moved to HSE06's gap, without excitons, local fields, phonons or spin–orbit coupling", "program": "our DFT code", "known_error": "We have no test with 4f electrons held in the core, and in our tests on 54 other crystals with direct gaps over 1.2 eV, it missed the refractive index measured below the gap by 3% on average."}, "notes": ["The 4f electrons of Sm are held in the core, so every transition from or to them is missing, and the real crystal can absorb light below these onsets. r²SCAN+rVV10 misplaces the f levels of Ce, so the transitions from or to them are unreliable.", "The onsets share the error of HSE06's gap. In our three tests on gaps that end in an empty f level, HSE06 without spin–orbit coupling lay 0 to 1.1 eV above the measured optical gap.", "The remaining notes are on the crystal's structure and ground state.", "Sm is calculated as trivalent, with its 4f electrons held in the core, so their moment and levels are left out. Its PAW file is pslibrary's, regenerated with an added f projector that was set by agreement with VASP.", "r²SCAN leaves the 4f electron of trivalent Ce at the Fermi level, which can make an insulator a metal. A partly filled 4f shell has several states in r²SCAN, and a calculation can end in one that is up to 0.1 eV per atom above the lowest. Sm's empty 4f level may really lie below the conduction band, and narrow the gap.", "The gap in r²SCAN+rVV10 is typically 20 to 30% too narrow, by our tests."], "caution": "The crystal's structure or ground state is in some doubt; see the notes after the results.", "values": {"refractive_index_at_long_wavelengths": 2.3, "electronic_permittivity": 5.28, "refractive_index_at_589_nm": 2.6, "refractive_index_at_589_nm_by_polarisation": {"perpendicular to the ab plane": 2.28, "along a": 2.74, "along b": 2.75}, "birefringence_at_long_wavelengths": 0.243, "birefringence_at_589_nm": 0.475, "abbe_number": null, "onset_of_direct_absorption_at_1_per_μm_eV": 2.3, "onset_above_band_gap_eV": 0.2, "onset_of_direct_absorption_at_10_per_μm_eV": 2.57, "direct_absorption_at_589_nm_per_μm": 0, "efficiency_of_an_ideal_solar_cell_0.5_μm_thick_by_direct_absorption_percent": 15.9}, "structure": {"cell": {"a": 7.319, "b": 12.653, "c": 8.396, "beta": 107.13}, "sites": [["Rb", "4g", 0, 0.1688, 0], ["Ce", "2c", 0, 0, 0.5], ["Sm", "4h", 0, 0.3336, 0.5], ["Se", "4i", 0.26, 0, 0.304], ["Se", "8j", 0.2299, 0.1636, 0.6964]], "relaxed_in": "r²SCAN+rVV10", "starting_structure": "a calculated one from the Alexandria database"}, "ground_state": {"method": "r²SCAN+rVV10", "program": "our DFT code", "energy_above_hull_meV_per_atom": 39, "magnetic_order_without_the_4f_moments_of_Sm": "none"}, "notes_on_the_results": {"notes": ["Every transition is moved up by 0.96 eV, which makes the least direct gap 2.14 eV, as in HSE06. The band gap in HSE06 is 2.10 eV, and without phonons nothing is absorbed between the two.", "The transition across r²SCAN+rVV10's least direct gap, at Γ, is forbidden or nearly so: its Kane energy 2|p|²/m is under 0.01 eV. The first transition at that point whose mean Kane energy is 1 eV or more lies 2.42 eV higher.", "Some polarisation reaches 1 per μm at 2.28 eV, and at 2.42 eV all of them do, a spread of 0.15 eV. The first polarisation lies along a and the last perpendicular to the ab plane, 90° apart.", "Up to 9 eV, the mean ε₂, smoothed by 0.1 eV, has peaks of 3.4 at 2.9 eV, 7.3 at 4.6 eV and 8.3 at 7.4 eV.", "The mean index rises by 0.4085 from 656 to 486 nm, for an Abbe number of 3.9, which doesn't count, since the crystal absorbs at or near those wavelengths.", "Sunlight (AM1.5G) offers 12.5 mA/cm² above the band gap of 2.10 eV, of which a film 500 nm thick on a mirror, with no reflection at its front, absorbs 9.7. With only the radiative loss of a perfect absorber with that gap, a film's efficiency would be 15.9%.", "The remaining notes are on the crystal's structure and ground state.", "Its Ce comes out tetravalent, with no moment, which is doubtful in a compound without N, O, F or Cl: in our tests Ce was trivalent in all 30 such compounds that had a gap and a measured structure, though most of their formulas ask for that. So the real crystal, if it exists, may have moments on Ce, and then a narrower gap or none, whatever the method's usual error."]}, "run_times": {"this_property": ["Our DFT code, HSE06 single point with band energies (11 atoms, 45 k-points, bands at 6 k-points): 5.4 min on 16 vCPUs (Intel Xeon).", "Our DFT code, r²SCAN+rVV10 single point with independent-particle optics (11 atoms, 48 k-points, 160 bands, k·p interpolation between the k-points): 2.8 min on 4 vCPUs (Intel Xeon).", "Our DFT code, r²SCAN+rVV10 single point with independent-particle optics (11 atoms, 48 k-points, 1 k-point for the optics, 41 empty bands): 1.8 min on 4 vCPUs (Intel Xeon).", "Together these used 1.8 vCPU-hours."]}}